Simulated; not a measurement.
{"film": "amorphous In–Ga–Zn oxide (In:Ga:Zn = 1:3:6)", "defect": "one added H", "series": "Added H atoms in amorphous In–Ga–Zn oxide (In:Ga:Zn = 1:3:6), from site to site", "method": "Plane-wave PAW DFT in our DFT code, at the one k-point (¼, ¼, ¼) and at the film's own fixed lattice. r²SCAN found the structures, with the middle of a smooth cutoff at 330 eV in the searches and then at 540 eV. HSE06, DD-PBE0 and HISS are single points at those structures, at 510 eV. DD-PBE0 has 1/ε∞ = 0.288 of exact exchange, by the film's calculated ε∞, and HISS is a double range-separated hybrid. An even number of electrons was relaxed without spin, and then tested for a lower magnetic state in r²SCAN, but in the hybrids only at saddles with a narrow gap. \"HSE06, relaxed\" is no single point, but has each structure converged again in HSE06. At each charge DFT relaxed starting structures about the site, and for a full shell that stayed there a learned potential proposed more. The lowest form at the site was taken, which needn't be the lowest in the cell. Where hops were searched, it then settled, step by step, into any lower minimum that it reaches with its electrons kept, either over less than 0.2 eV or, if that minimum is no hop away, by a way no higher than its lowest hop. Values are for the settled form unless they say otherwise. H was searched throughout one sphere, of radius 3.5 Å about an O, so its forms lie at different places. At +1 it's a hydroxyl. At −1 it was searched as H⁻ on metal, and separately as a hydroxyl beside two electrons that metals trap within 4.2 Å of the H, and a level takes the lower of those in each method unless it says otherwise. That second search mostly began by drawing two metals together as the O between them made way. It had no learned potential, hops or settling, so how fast its form arises is unknown, and charge 0 wasn't started from it. A formation energy has the Fermi level at the conduction edge, counts O from ½O₂ and H from ½H₂ at rest, and has Kumagai and Oba's correction for a charge's images. A level (q/q′) is the Fermi level at which those charges tie. Levels are counted from the same method's conduction edge in the perfect cell, with its atoms at rest, so a negative one is in the gap and a positive one in the band. That edge is at Γ, from a 2×2×2 mesh. Electrons that spread over more than a quarter of the atoms are the band's, and give no value. Atoms' shares and charges, lengths and harmonic wavenumbers are r²SCAN's. A free energy adds the ideal gas and three modes for each atom that comes or goes, and no other change in the film's vibrations or edges. To see whether the glass itself had relaxed, each full shell's form was undone, with any missing O put back in the best of up to 25 holes. A form one hop away wasn't, and may include such a gain. It's the end of one of the lowest few hops, and others may end lower. In, Ga and Zn count as bonded to O within 2.65, 2.35 and 2.5 Å, and to H within 2.45, 2.2 and 2.25. A bond to O is broken or made if it passes that by 0.15 Å on both sides. Coordinates are in Å from the O, the vacant site, the H or the middle of two H.", "film's_making": "The film is modelled by 8 cubic, periodic and stoichiometric cells of 154 atoms, with no surface and no hydrogen of their own. A learned potential cooled each from a melt, at 10 K/ps from 1,900 to 700 K, at no pressure. r²SCAN relaxed the cells to zero pressure, though a cube keeps a shear stress of about 1 GPa, and aged them: it put a vacancy (neutral, and +2) or a proton at each O, or a hydride beside each metal atom, relaxed, undid that and relaxed again, and kept any form that was over 0.04 eV lower with no O–O or metal–metal bond. A wider search can still find lower ones. A sputtered or ALD film isn't made so, and its structure may differ.", "known_errors": "At 34 sites r²SCAN's search was repeated with twice the effort and another seed. Of their 60 forms, 49 kept their energy within 0.05 eV. Seven came out lower, by up to 0.4 eV (about 30% of r²SCAN's gap), and four higher, by up to 0.75. Forms in five compositions were relaxed again in cells eight times as large, in r²SCAN at the lower cutoff and with no new search. Some bare vacancies then gave their electrons to the band, and fell by 0.4 to 1.5 eV (30% of r²SCAN's gap or more), so the small cell can hold forms that a film wouldn't. They were all three neutral ones whose filled level lay within 0.3 eV of the conduction edge, three of 13 from there to 0.7, and seven of nine at +1 within 0.6, but none of 13 deeper forms. With electrons kept at the defect, 39 levels moved by 0.05 eV (root mean square; 4% of that gap), and 81 formation energies by 0.06, but 20 others, in which more than five atoms move over 0.5 Å, by 0.18 (15%). At the same structures, 16 r²SCAN levels differed in VASP by 0.04 eV, and 40 formation energies by 0.07 (root mean squares; 3 and 5% of the gap). From each method's conduction edge, 29 levels lay on average 0.57 eV higher in r²SCAN than in the RPA with G₀W₀'s edge, and 0.40 higher in HSE06 (19 and 14% of G₀W₀'s gap). DD-PBE0's and HISS's differed from the RPA's by 2 and 5% of it (root mean squares), though their gaps are 17% wider. Those tests were made before the hydroxyl was searched at −1. With about twice the starts its energy stayed within 0.05 eV at 17 of 24 sites, fell at six, by up to 0.3 eV (about 25% of r²SCAN's gap), and rose at one, by 0.4. A site then also starts from the whole cell's other minima, which lowered about one in eight, by a median of 0.3 eV and up to 1.2. Others may be missed by as much. In cells eight times as large, 20 forms with two electrons trapped beside one H were relaxed again too. Five of the nine whose filled level lay over r²SCAN's conduction edge or within 0.3 eV of it gave them to the band, but none of 11 deeper ones. With their electrons kept, their levels moved by 0.05 eV (root mean square; 3% of r²SCAN's gap). With the hydroxyl, 13 r²SCAN levels differed in VASP by 0.02 eV (2% of the gap), and 11 lay on average 0.57 eV over the RPA's, HSE06's 0.36 over, DD-PBE0's 0.04 under and HISS's 0.06 over (19, 12, 1 and 2% of G₀W₀'s gap). The correction for images puts its whole charge at the H, which by a model of two point charges lowers its level by about 0.02 eV.", "lab_check": "We found no measured thermodynamic level or formation energy of this defect in an amorphous film, so those and their trends with composition are unchecked. r²SCAN and HSE06 make H a shallow donor in crystalline ZnO, In₂O₃ and β-Ga₂O₃, as H or muonium is observed to be, while DD-PBE0 and HISS put its (+1/−1) level 0.3 eV under β-Ga₂O₃'s conduction edge. In dense amorphous InGaZnO₄ each method makes the lowest H⁺ stabler than the lowest H⁻ up to the conduction edge, in all eight cells, and in HSE06 no neutral atom was stable at any of 58 sites, as measured carriers and muons imply. A hydroxyl beside two trapped electrons, which was searched after that check, is stabler than the cell's lowest H⁺ at the edge in one of them in DD-PBE0 and HISS, and in none in r²SCAN or HSE06. With no bar set, H⁻'s filled level there (at the 50 or so sites where it stood out from the valence band) was on average 27% shallower in HSE06 than a measured state that grows with H but may be OH's, and 3 to 6% deeper in HISS and DD-PBE0. Five of hydrogen's harmonic wavenumbers in crystalline ZnO and In₂O₃ were 5.3% from measured ones in r²SCAN (root mean square, with the stretches' anharmonicity taken out), which just misses our bar of 5%. HSE06's gap of amorphous InGaZnO₄ is 21% under measured ones, and DD-PBE0's and HISS's are 8 to 9% over.", "cell": {"atoms": "In7 Ga21 Zn42 O84", "side_Å": 12.38, "film's_density_g/cm³": 5.44}, "site": "cell 2, site 127, an O that was chosen at random, apart from its cell's others", "cell's_gap_eV": {"r²SCAN": 1.45, "HSE06": 2.64, "DD-PBE0": 3.71, "HISS": 3.54, "HSE06, relaxed": 2.67}, "calculated_static_permittivity_in_the_correction": 11.7, "charges": [{"charge": "+1", "starting_structures": "57, of which 12 went to another place or bonding", "hydrogen_is": "a hydroxyl", "hydrogen": [{"nearest_O_Å": 0.966, "next_O_Å": 2.18, "between_those_O_Å": 2.69, "nearest_O's_metals": "Zn at 2.08 Å (5 O), Zn at 2.15 Å (5 O), In at 2.32 Å (6 O)", "Bader_charge_e": 0.56}], "from_the_chosen_site_Å": 2.81, "film's_change": {"furthest_move": "Zn by 1.06 Å", "move_over_0.5_Å": "1 Zn and 1 O", "bonds_broken": "1 Zn–O", "bonds_made": "1 Zn–O"}, "atoms_within_3.5_Å_xyz": "H 0.00 0.00 0.00; O -0.32 0.91 0.08; O 1.01 -0.31 -1.91; Zn -2.07 0.44 1.24; Zn 1.31 1.86 0.93; Zn 0.58 -2.12 -1.27; O 1.73 0.14 1.93; O -1.28 -1.18 1.96; In 0.50 1.69 -1.95; O -1.25 -2.53 -0.68; Zn 0.26 -0.82 2.99; Ga 2.50 -1.41 1.25; Zn -2.52 -1.20 -1.46; O 1.78 -2.70 0.14; O -3.29 0.19 -0.38; Ga -1.67 -2.73 1.14; O 0.27 3.39 -0.61", "H's_wavenumbers_cm⁻¹": [3745, 847, 634], "formation_energy_eV": {"r²SCAN": -0.59, "HSE06": -0.37, "DD-PBE0": 0.06, "HISS": -0.06, "HSE06, relaxed": -0.34}, "of_which_the_images'_correction_in_r²SCAN_eV": 0.12}, {"charge": "0", "searched_without": "any start from the hydroxyl beside trapped electrons, which with one electron may be a form too, and the lowest", "starting_structures": "2, of which 2 gave electrons to the conduction band", "no_form": "r²SCAN found none here, and the hybrids weren't tried."}, {"charge": "−1", "searched_as": "H⁻ on metal", "starting_structures": "45, of which 10 went to another place or bonding and 6 gave electrons to the conduction band", "hydrogen_is": "H on metal", "hydrogen": [{"nearest_O_Å": 2.426, "its_metals": "Zn at 1.64 Å (3 O), Zn at 1.69 Å (3 O)", "Bader_charge_e": -0.46}], "from_the_chosen_site_Å": 3.16, "film's_change": {"furthest_move": "O by 1.06 Å", "move_over_0.5_Å": "2 O and 1 Zn", "bonds_broken": "3 Zn–O", "bonds_made": "2 Zn–O"}, "atoms_within_3.5_Å_xyz": "H 0.00 0.00 0.00; Zn -0.51 -1.55 -0.13; Zn -0.68 0.80 1.32; Ga 0.20 1.86 -1.40; O -0.54 2.36 0.17; O 1.18 -2.00 -0.99; O -0.80 0.71 -2.49; O 0.41 0.05 2.74; Zn 1.78 -0.59 -2.19; O -2.38 -1.52 -0.73; O 2.02 1.37 -1.72; Zn -2.44 0.10 -1.76; O -2.55 0.26 1.76; O -0.44 -2.74 1.43; Zn 1.16 -1.88 2.58", "H's_wavenumbers_cm⁻¹": [1657, 1113, 567], "highest_filled_Kohn–Sham_level_with_over_8%_on_H,_where_near_or_over_the_valence_edge_eV": {"r²SCAN": -1.09, "HSE06": -2.14, "DD-PBE0": -3.18, "HISS": -2.95, "HSE06, relaxed": -2.17}, "formation_energy_eV": {"r²SCAN": 1.17, "HSE06": 0.99, "DD-PBE0": 0.53, "HISS": 0.59, "HSE06, relaxed": 0.96}, "of_which_the_images'_correction_in_r²SCAN_eV": 0.09, "to_add_for_a_free_energy_eV": {"for its H, against 0.05 bar of H₂": {"100 °C": 0.32}}}, {"charge": "−1", "searched_as": "a hydroxyl beside two trapped electrons", "starting_structures": "85, of which 39 gave electrons to the conduction band, 16 went to another place or bonding and 4 trapped their charge elsewhere in the film", "hydrogen_is": "a hydroxyl", "hydrogen": [{"nearest_O_Å": 0.975, "next_O_Å": 2.09, "between_those_O_Å": 2.8, "nearest_O's_metals": "Ga at 1.98 Å (4 O), Zn at 2.07 Å (5 O), Zn at 2.10 Å (4 O)", "Bader_charge_e": 0.6}], "trapped_electrons": {"of_the_highest_filled_level": "Ga with 3 O has 20% (and gains 0.65 e), Ga with 3 O has 19% (and gains 0.52 e)", "closest_of_those_metals": "Ga–Ga at 2.34 Å, against 4.27 in the perfect film"}, "from_the_chosen_site_Å": 2.73, "film's_change": {"furthest_move": "Ga by 1.20 Å", "move_over_0.5_Å": "3 Ga, 4 O and 3 Zn", "bonds_broken": "3 Ga–O and 5 Zn–O", "bonds_made": "1 Ga–O and 3 Zn–O"}, "atoms_within_3.5_Å_xyz": "H 0.00 0.00 0.00; O 0.07 -0.47 -0.85; O 0.48 -0.70 1.91; Ga -1.49 -1.67 -0.96; Zn 1.84 -1.55 -0.52; Zn 2.01 1.62 -0.22; O -1.89 1.18 1.56; Zn 0.04 0.44 -2.71; O 0.58 2.58 0.75; O 2.76 -0.11 0.49; Ga -0.80 0.27 2.82; O -2.90 -0.51 -0.98; O -1.42 -2.71 0.54; Ga -1.32 2.82 0.55; Zn 0.11 -2.65 1.73; O 2.02 1.24 -2.12; Ga 2.24 -0.32 2.26", "H's_wavenumbers_cm⁻¹": [3582, 950, 716], "trapped_electrons'_Kohn–Sham_level_eV": {"r²SCAN": -0.96, "HSE06": -1.75, "DD-PBE0": -2.74, "HISS": -2.44, "HSE06, relaxed": -1.73}, "formation_energy_eV": {"r²SCAN": 0.59, "HSE06": 0.38, "DD-PBE0": -0.07, "HISS": -0.02, "HSE06, relaxed": 0.33}, "of_which_the_images'_correction_in_r²SCAN_eV": 0.07, "relaxed_at_+1,_in_r²SCAN_at_the_lower_cutoff": {"over_the_form_given_at_+1_eV": 1.2, "film's_furthest_atom_from_its_first_place_Å": 1.13}}], "level_(+1/−1)_from_the_conduction_edge_eV": {"r²SCAN": 0.59, "HSE06": 0.37, "DD-PBE0": -0.06, "HISS": 0.02, "HSE06, relaxed": 0.34}, "that_level_with_each_form_at_−1_eV": {"searched as H⁻ on metal": {"r²SCAN": 0.88, "HSE06": 0.68, "DD-PBE0": 0.23, "HISS": 0.33, "HSE06, relaxed": 0.65}, "searched as a hydroxyl beside two trapped electrons": {"r²SCAN": 0.59, "HSE06": 0.37, "DD-PBE0": -0.06, "HISS": 0.02, "HSE06, relaxed": 0.34}}, "stable_charge_at_the_conduction_edge,_before_any_hop": {"r²SCAN": "+1", "HSE06": "+1", "DD-PBE0": "−1", "HISS": "+1", "HSE06, relaxed": "+1"}, "those_methods_agree_on_it": false, "notes": ["In the second form at −1, the film doesn't go back once the defect is undone, but in r²SCAN stays 0.35 eV over where it began."], "note_on_the_runs": "A run of rough relaxations has up to four, with the time of all and the steps of the longest.", "run_times": ["rough r²SCAN relaxations of a search, in our DFT code, 32 runs (154 to 155 atoms): 42 to 593 s each on 8 vCPUs (AMD EPYC).", "relaxations with a learned potential, and not DFT, 2 runs (155 atoms): 5 s each on one shared H100.", "r²SCAN relaxation and single point, in our DFT code, 4 runs (154 to 155 atoms): 121 to 382 s each on 8 vCPUs (AMD EPYC, Intel Xeon).", "single points in HSE06, DD-PBE0, HISS, with the search for lower states, in our DFT code, 3 runs (154 to 155 atoms): 33 to 41 s each on one H200.", "HSE06 relaxation and single point, in our DFT code, 2 runs (155 atoms): 21 to 26 s each on one H100.", "r²SCAN force constants by finite differences, in our DFT code, 3 runs (155 atoms): 133 to 448 s each on 8 vCPUs (AMD EPYC).", "HSE06 relaxation and single point, in our DFT code, 2 runs (154 to 155 atoms): 20 to 37 s each on one H200.", "the molecule H₂ in each method, in our DFT code (2 atoms): 46 s on one H200.", "rough r²SCAN relaxations of a search, in our DFT code, 24 runs (154 to 155 atoms): 131 to 2,308 s each on 4 vCPUs (AMD EPYC, Intel Xeon).", "single points in HSE06, DD-PBE0, HISS, with the search for lower states, in our DFT code (155 atoms): 42 s on one H100.", "r²SCAN relaxation and single point, in our DFT code (154 atoms): 11 s on one H200.", "single points in r²SCAN, HSE06, DD-PBE0, HISS, with the search for lower states, in our DFT code (154 atoms): 103 s on one H200.", "single points in HSE06, with the search for lower states, in our DFT code (154 atoms): 30 s on one H200."]}